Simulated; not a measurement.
{"formula": "KMnAmWO6", "space_group": "P2_1", "property": "orbital make-up of the electronic states", "method": {"name": "r²SCAN+U (U = 1.7 eV on Mn and 3 eV on W), with Löwdin's projections of the states", "program": "our DFT code", "known_error": "In our tests on eleven compounds of Cr to Ni, VASP's U, which acts on other orbitals than our DFT code's, gave the d states 1 to 9 points more of the valence edge, in one made the lowest empty state another band's, and moved the d states' centre up by up to 0.4 eV and the anion's p down by up to 0.6 in the five where those were compared, while another choice of orbitals often changes a share by 10 to 60% of itself."}, "notes": ["Our DFT code projects the states on free atoms' orbitals, made orthogonal by Löwdin's method, and our own script averages over energy, so counts and shares are approximate.", "A shell's centre is the mean energy of the middle 80% of its filled states, over all its element's atoms, and its marks are the means around their 10% and 90% points. Its count includes its share of the bonds, so a formally empty shell has one too.", "What a shell has below the lowest energy that is counted, as in the 2s bands of N, O and F, is left out, so its count can be short.", "Energies are from the valence-band top, and states are counted down to −12 eV, or −17 for K 3p. A shell may have gaps between its marks, so its centre is a mean and needn't be a level. Weight in a distant band can pull a mark far out, and the centre too.", "The U lowers the filled states of the shell that it acts on and raises the empty ones, so these figures depend on its size.", "In reality the 5f states of Am are much changed by spin–orbit coupling and by correlation, which are left out, so their figures are only a rough guide.", "The shares of the highest filled and the lowest empty state are means over any states that are degenerate with them. Those within 0.3 eV can differ, since a flatter band nearby can outweigh that state.", "The rest of the states lies in shells that aren't named, such as most elements' outer s, or in no orbital, as between the atoms. Most metals' empty p shells aren't projected on, so their neighbours' counts and shares take in part of that weight.", "The d shell of Am is wide enough to take in part of the neighbours' states, so its weight in the filled states can be too high.", "These states are calculated without spin–orbit coupling, which would split W 5d.", "The remaining notes are on the crystal's structure and ground state.", "Nearly all the compounds of Am from which the hull is built are copies of like elements' compounds, so a missing competing phase is likelier than usual.", "A partly filled 5f shell has several states in r²SCAN, and a calculation can end in one that is up to 0.1 eV per atom above the lowest, with another gap and another ranking of the magnetic orders. In our tests against measurement, r²SCAN bound trivalent americium too weakly, by about 0.8 eV for each Am atom, and tetravalent by 0.4. So it can make americium divalent where it really isn't.", "The ground state's moments on americium are the spins alone, without the orbital moments that spin–orbit coupling brings. In trivalent americium, the usual kind, the orbital moment cancels the spin, so americium may really have no moment.", "r²SCAN puts the filled 5f levels of americium too high and the empty ones too low, so the real gap may be much wider than r²SCAN's, as it was by 1.5 to 2 eV in our tests of three dioxides.", "The ground state's band edges weren't searched for again with spin–orbit coupling, so its gap with that may be too wide. The ground state's two gaps alone don't show whether spin–orbit coupling has inverted the bands.", "With spin–orbit coupling a gap in r²SCAN+U is usually too narrow, unless the bands are inverted, so it needn't be nearer the real one than the gap without.", "r²SCAN+U can choose the wrong magnetic order, or give one to a crystal that really has none."], "caution": "The crystal's structure or ground state is in some doubt; see the notes after the results.", "values": {"filled_shells": {"K 3p": {"electrons_per_atom": 5.9, "centre_eV": -13.15, "lower_mark_eV": -13.3, "upper_mark_eV": -13.1}, "Mn 3d": {"electrons_per_atom": 5.1, "centre_eV": -2.8, "lower_mark_eV": -5.4, "upper_mark_eV": -0.7}, "Am 6d": {"electrons_per_atom": 1.1, "centre_eV": -4.5, "lower_mark_eV": -6.5, "upper_mark_eV": -2.4}, "Am 5f": {"electrons_per_atom": 6.2, "centre_eV": -0.65, "lower_mark_eV": -2.3, "upper_mark_eV": -0.1}, "W 5d": {"electrons_per_atom": 3.0, "centre_eV": -5.86, "lower_mark_eV": -6.7, "upper_mark_eV": -3.9}, "O 2p": {"electrons_per_atom": 4.9, "centre_eV": -3.97, "lower_mark_eV": -6.3, "upper_mark_eV": -2.0}}, "shares_within_0.3_eV_of_the_valence_band_top_percent": {"Am 5f": 88, "O 2p": 9, "Am 6d": 1, "W 5d": 1, "the rest": 1}, "shares_within_0.3_eV_of_the_conduction_band_bottom_percent": {"Am 5f": 85, "O 2p": 10, "W 5d": 2, "Am 6d": 1, "the rest": 2}, "shares_of_the_highest_filled_state_percent": {"Am 5f": 84, "O 2p": 14, "Am 6d": 1, "the rest": 1}, "shares_of_the_lowest_empty_state_percent": {"Am 5f": 88, "O 2p": 7, "W 5d": 2, "Am 6d": 1, "the rest": 2}}, "structure": {"cell": {"a": 5.581, "b": 5.633, "c": 8.176, "beta": 90.44}, "sites": [["K", "2a", 0.2473, 0, 0.0011], ["Mn", "2a", 0.2526, 0.5224, 0.756], ["Am", "2a", 0.2492, 0.0582, 0.5003], ["W", "2a", 0.2419, 0.5157, 0.2489], ["O", "2a", 0.0358, 0.2, 0.7528], ["O", "2a", 0.0695, 0.2228, 0.2496], ["O", "2a", 0.1756, 0.4907, 0.4958], ["O", "2a", 0.2831, 0.517, 0.0261], ["O", "2a", 0.4455, 0.7828, 0.3033], ["O", "2a", 0.4732, 0.8196, 0.6952]], "relaxed_in": "r²SCAN+U (U = 1.7 eV on Mn and 3 eV on W)", "starting_structure": "a guess, made by putting other elements into another crystal's structure, with its cell estimated from like compounds, by learned potentials and a fit to DFT's volumes"}, "ground_state": {"method": "r²SCAN+U", "program": "our DFT code", "energy_above_hull_meV_per_atom": 1, "magnetic_order": "antiferromagnetic", "kind_of_order_is_decided_in_this_method": false}, "notes_on_the_results": {"notes": ["The highest energy at which K 3p holds most of the states is −13.01 eV, and the next band begins 5.75 eV above that.", "The remaining notes are on the crystal's structure and ground state.", "The magnetic order is undecided, since the lowest states are too close to rank with confidence."]}, "run_times": {"this_property": ["Our DFT code, r²SCAN+U single point with density of states (40 atoms, 90 k-points, 400-point k-mesh for the density of states, spin-polarised): 13 min on 16 vCPUs (Intel Xeon)."]}}